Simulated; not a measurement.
{"step": "SiClCH3* → SiCH3* + Cl*", "face": "HfSi(210)", "about": "Part of a network of reactions for the thermal atomic layer deposition of HfSi on itself. The slab was cut from the crystal at rev-vdW-DF2's lattice (a = 6.878, b = 3.778, c = 5.234 Å), and is 6.0 Å thick, with its lowest 42% of atoms held and Si outermost. In rev-vdW-DF2 it had the lowest surface energy of 39 endings of 9 low-index faces that aren't polar, each in its smallest cell, at chemical potentials midway between those of the film's equilibria with its two neighbouring solids. In rev-vdW-DF2's tests of this slab with Cl, CO and an adatom, a finer k-mesh than the energies' moved an energy of adsorption by up to 0.004 eV (0.2%), a wider cell (where the site was the same) by 0.009 eV (0.5%), and more held layers by 0.07 eV (4.1%), where the percentages are of those energies' mean size.", "method": "Plane-wave PAW DFT in our DFT code. rev-vdW-DF2 made the structures and vibrations, from starts that learned potentials proposed, and r²SCAN+rVV10, optB88-vdW and RPBE are single points on those structures. optB88-vdW is close kin to rev-vdW-DF2, so their agreement shows little, and RPBE has no dispersion, so it binds large fragments too weakly. A star marks what is adsorbed. Each fragment is alone in its cell on a clean face, where a film that grows is crowded and rough. Energies are electronic, with no zero-point energy unless they say so. The slab is Hf24Si24, with its lowest 20 atoms held, in a cell of 1.07 nm² by 22.5 Å, with a dipole correction. Its k-mesh is 2×2 shifted for structures and 3×3 for energies, which are extrapolated from a Gaussian smearing of 0.2 eV. Each energy had a search for lower electronic states. rev-vdW-DF2's also tested for a magnet, and the other methods have spin only where it found one. Wavenumbers are with the slab held still, so by the reduced mass the stretch of a bond to one of its atoms is too low, by up to about half where that atom is much the lighter. Reactants and products are each at their lowest found, and apart, from runs that aren't among those timed here. Atoms count as bonded within 1.22 times the sum of their covalent radii plus 0.1 Å, and hollows of different stacking aren't told apart.", "search": "The learned potential PET-MAD began 18 scans and 40 guesses with the bonds half made, and refined the lowest, which it also tried at 24 other places. Another learned potential climbed from 32 copies of the lowest tops. DFT tried 3 of the lowest paths, and a lower one may exist. Moves between sites and conformers are taken to be faster than the step. One calculator jumped between all these structures, which is the likely cause of any warning on its trajectory's energy.", "known_errors": ["Against 15 barriers of small molecules on Ru, Rh, Ir and NiAl, derived from measurements (three are those of functionals that match molecular beams, one of them RPBE), the mean absolute error was 0.41 eV (46% of the mean size) in rev-vdW-DF2, 0.50 (55%) in r²SCAN+rVV10, 0.35 (39%) in optB88-vdW and 0.16 (18%) in RPBE. On average rev-vdW-DF2 put the 7 from the gas 0.56 eV (77%) too low, the 5 splittings on the surface 0.29 eV (31%) too low and the 3 recombinations 0.28 eV (22%) too high. In rev-vdW-DF2, 29 differences between them of over 0.2 eV (0.87 on average) were 58% off, and 86% had the right sign. So rev-vdW-DF2 missed our pass mark (0.2 eV and 25%, with differences under 50% off and 85% right in sign). RPBE met it. Trends between faces are barely tested. No measured case had a halogen, a precursor or a large ligand, or was on Mo or a silicide.", "A random 162 steps were searched again on PET-MAD alone, about three times as hard and from another seed. In rev-vdW-DF2 its top was over 0.1 eV lower (about 14% of a typical barrier) in 24, and that much higher in 11. Only 10 of the lower ones were converged saddles that lead to the products, and those were at most 0.5 eV lower.", "As a test of the program alone, VASP made r²SCAN+rVV10 single points on the same structures for 1099 steps of smaller fragments without spin. Its barriers differed from our DFT code's by a mean 0.004 eV (0.6% of their mean size), and by at most 0.03."], "outcome": "The top is a saddle that was converged on DFT's forces, with a negative curvature along its mode. DFT relaxations from its two sides gave the structures before and after it. Those could stop at 0.05 eV/Å, so either may be a shelf and no true minimum.", "top_above_the_reactants_eV": {"rev-vdW-DF2": 0.08, "r²SCAN+rVV10": 0.07, "optB88-vdW": 0.07, "RPBE": 0.06, "range": "0.02 eV, of values near zero (0.01 eV without RPBE)"}, "reaction_energy_eV": {"rev-vdW-DF2": 0.12, "r²SCAN+rVV10": 0.12, "optB88-vdW": 0.14, "RPBE": 0.09, "range": "0.05 eV, 43% of their mean size (0.02 eV without RPBE)", "signs": "agree"}, "rates": {"about": "By transition-state theory, at kT/h over the highest in free energy of the top and the two sides, with no tunnelling, diffusion or count of equivalent paths. Where two fragments meet, a constant is per site, and is to be multiplied by both coverages. The adsorbate's atoms vibrate harmonically on a rigid slab, with imaginary modes and those under 50 cm⁻¹ raised to that, which understates the entropy of what is loosely bound.", "°C": [200, 300, 400], "forward": {"rev-vdW-DF2_zero_point_change_to_the_top_eV": -0.01, "rev-vdW-DF2_prefactor_over_the_top_at_300_°C_per_s": "4.8e+12", "log10_rate_constant_per_s": {"rev-vdW-DF2": [11.9, 12.1, 12.2], "r²SCAN+rVV10": [12.0, 12.1, 12.2], "optB88-vdW": [12.1, 12.2, 12.3], "RPBE": [12.2, 12.3, 12.4], "range": [0.3, 0.2, 0.2], "range_without_RPBE": [0.2, 0.1, 0.1]}}, "backward": {"rev-vdW-DF2_zero_point_change_to_the_top_eV": 0.01, "rev-vdW-DF2_prefactor_over_the_top_at_300_°C_per_s": "5.8e+11", "log10_rate_constant_per_s": {"rev-vdW-DF2": [12.1, 12.0, 12.0], "r²SCAN+rVV10": [12.1, 12.0, 12.0], "optB88-vdW": [12.4, 12.3, 12.2], "RPBE": [12.0, 12.0, 11.9], "range": [0.4, 0.3, 0.3], "range_without_RPBE": [0.3, 0.3, 0.2]}}}, "in_rev-vdW-DF2": {"apart": {"SiClCH3*": "Si to 2 Hf and 1 Si; Cl to 1 Hf", "SiCH3*": "Si to 3 Hf and 1 Si", "Cl*": "Cl to 1 Hf"}, "along_the_path": {"before": {"eV_against_the_top_on_the_structures_mesh": -0.02, "parting_Si5–Cl6_Å": 2.38, "bonded": "Si to 2 Hf and 1 Si; Cl to 1 Hf"}, "top": {"eV_against_the_top_on_the_structures_mesh": 0.0, "parting_Si5–Cl6_Å": 2.8, "bonded": "Si to 2 Hf and 1 Si; Cl to 1 Hf"}, "after": {"eV_against_the_top_on_the_structures_mesh": 0.0, "parting_Si5–Cl6_Å": 3.04, "bonded": "Si to 3 Hf and 1 Si; Cl to 1 Hf"}}, "at_the_top": {"bonds_to_the_slab_Å": {"Si5–Si(s)": [2.35], "Si5–Hf(s)": [2.54, 3.16], "Cl6–Hf(s)": [2.45]}, "own_bonds_Å": {"C1–H2": 1.1, "C1–H3": 1.1, "C1–H4": 1.1, "C1–Si5": 1.89}, "bader_charge_e": -0.66, "bader_charges_e": {"C1": -0.7, "H2": 0.03, "H3": 0.04, "H4": 0.02, "Si5": 0.6, "Cl6": -0.65}, "work_function_eV": {"clean": 4.4, "with_it": 4.38}, "d_band_centre_of_the_bonded_atoms_when_clean_eV": 1.42, "largest_move_of_a_slab_atom_Å": 0.27, "wavenumbers_cm-1": "31 65 83 92 143 163 225 255 279 678 745 747 1214 1387 1395 2936 3016 3044", "structure_Å": "C1 0.00 0.00 3.23; H2 -0.13 0.83 3.94; H3 0.91 -0.56 3.50; H4 -0.88 -0.66 3.31; Si5 0.07 0.68 1.47; Cl6 2.51 1.81 2.27; Hf(s) -0.68 1.39 -0.85; Hf(s) 2.61 1.60 -0.17; Si(s) 1.08 -0.79 -0.06"}}, "notes": ["In rev-vdW-DF2, r²SCAN+rVV10, optB88-vdW, RPBE the top lies below the reactants or the products, so the barrier is only the rise to the higher of those."], "doubts": ["Some of these results are doubtful; see the notes after them."], "notes_on_the_results": {"doubts": ["On a rigid slab the saddle has no imaginary mode, so its lowest one is left out of the rates."]}, "run_times": ["a search for a fragment's poses with the learned potential PET-MAD (54 atoms): 358 s on 16 vCPUs (Intel Xeon).", "a search for a step's saddles with the learned potential PET-MAD (54 atoms): 266 s on 16 vCPUs (AMD EPYC).", "rev-vdW-DF2 search for a saddle and its ends in our DFT code, with the learned potential PET-MAD choosing the steps, 2 runs (54 atoms): 289 to 1,221 s each on 16 vCPUs (Intel Xeon).", "rev-vdW-DF2 relaxation of a slab in our DFT code (48 atoms): 69 s on 16 vCPUs (Intel Xeon).", "rev-vdW-DF2 single point on a slab in our DFT code, with a search for lower electronic states, 3 runs (48 to 54 atoms): 25 to 248 s each on 16 vCPUs (AMD EPYC, Intel Xeon).", "r²SCAN+rVV10 single point on a slab in our DFT code, with a search for lower electronic states, 2 runs (48 to 54 atoms): 90 to 275 s each on 16 vCPUs (AMD EPYC, Intel Xeon).", "optB88-vdW single point on a slab in our DFT code, with a search for lower electronic states, 2 runs (48 to 54 atoms): 45 to 50 s each on 16 vCPUs (AMD EPYC).", "RPBE single point on a slab in our DFT code, with a search for lower electronic states, 2 runs (48 to 54 atoms): 24 to 31 s each on 16 vCPUs (AMD EPYC).", "searches for saddles and their ends with a learned potential, and not DFT (54 atoms): 24 s on one shared H100.", "rev-vdW-DF2 force constants of an adsorbate by finite differences in our DFT code (54 atoms): 390 s on 16 vCPUs (AMD EPYC)."]}